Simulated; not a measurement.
{"formula": "Ba2In2SnBi4", "space_group": "C2/m", "property": "Bader charges", "method": {"name": "r²SCAN+rVV10, with Bader's analysis of the density", "program": "our DFT code", "known_error": "In our tests on over 100 crystals, our DFT code's and VASP's mean charges of an element differed by 0.01 e in the median, and by about 0.3 e at most, in perchlorates, where our DFT code's match a calculation with all the electrons."}, "notes": ["Sites are numbered by element in the order of the structure's list, and are given only where an element's atoms differ by 0.05 e or more.", "A Bader charge is not an oxidation state: in a salt it's usually smaller, and in an alloy it also counts how the atoms share the space.", "Our own script averages the atoms' charges, and gives any maximum of the density on a bond between two like atoms of a non-metal or metalloid to those atoms.", "Electrons between the atoms, as in an electride, count as an atom's unless the density has a maximum there.", "The values leave out spin–orbit coupling."], "values": {"mean_charges_e": {"Ba": 1.26, "In": 0.12, "Sn": 0.09, "Bi": -0.71}, "charges_of_unlike_sites_e": {"Bi1": -0.78, "Bi2": -0.64}, "mean_basin_volumes_Å3": {"Ba": 29.7, "In": 27.1, "Sn": 30.3, "Bi": 40.9}}, "structure": {"cell": {"a": 17.202, "b": 5.479, "c": 6.983, "beta": 110.77}, "sites": [["Ba", "4i", 0.1312, 0, 0.6218], ["In", "4i", 0.3364, 0, 0.9843], ["Sn", "2a", 0, 0, 0], ["Bi", "4i", 0.2063, 0, 0.2108], ["Bi", "4i", 0.4893, 0, 0.7228]], "relaxed_in": "r²SCAN+rVV10", "starting_structure": "a calculated one from the Alexandria database"}, "ground_state": {"method": "r²SCAN+rVV10", "program": "our DFT code", "energy_above_hull_meV_per_atom": 43, "magnetic_order": "none"}, "run_times": {"this_property": ["Our DFT code, r²SCAN+rVV10 single point with Bader charges (9 atoms, 315 k-points): 22 s on 16 vCPUs (AMD EPYC)."]}}